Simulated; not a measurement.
{"formula": "Ti9InGa2", "space_group": "P4/mmm", "property": "magnetic moments under pressure", "method": {"name": "r²SCAN, from cells of slightly less and more volume with the shape and atoms relaxed, at 0 K", "program": "dft", "known_error": "In our tests of r²SCAN on three strongly magnetic metals, the net moment's fall with pressure was within 12% of the measured one in two of them, but three times too small in YFe₂, and in 29 crystals whose d ln m/d ln V was 1 or more, another meta-GGA found no magnetic order in half, and typically differed by a factor of two in the rest."}, "notes": ["The remaining notes are on the crystal's structure and ground state.", "r²SCAN can give a metal moments that are too large, or that the real one lacks, and can choose the wrong order."], "caution": "The crystal's structure or ground state is in some doubt; see the notes after the results.", "structure": {"cell": {"a": 4.088, "c": 12.083}, "sites": [["Ti", "1a", 0, 0, 0], ["Ti", "2e", 0, 0.5, 0.5], ["Ti", "2g", 0, 0, 0.338], ["Ti", "4i", 0, 0.5, 0.1757], ["In", "1c", 0.5, 0.5, 0], ["Ga", "2h", 0.5, 0.5, 0.3369]], "relaxed_in": "r²SCAN", "starting_structure": "a calculated one from the Alexandria database"}, "values": {"log_moment_slope_with_log_volume": 4.9, "hydrostatic_bulk_modulus_GPa": 109}, "ground_state": {"method": "r²SCAN", "program": "dft", "energy_above_hull_meV_per_atom": 19, "magnetic_order": "antiferromagnetic", "kind_of_order_is_decided_in_this_method": false}, "notes_on_the_results": {"notes": ["With 2% less and more volume (steps of 0.02 in ln V), and the shape and atoms relaxed, in the same magnetic order, the pressure changes by +2.28 and −2.07 GPa, which is a bulk modulus of 109 GPa. Each 1% of volume changes a by 0.37% and c by 0.27%.", "The integral of the spin density's size, which is 0.41 μB per atom, changes by −8.03% when squeezed and by +11.58% when stretched, so d ln m/d ln V is 4.90.", "The remaining notes are on the crystal's structure and ground state.", "The magnetic order is undecided, since the lowest states are too close to rank with confidence."]}, "run_times": {"this_property": ["r²SCAN relaxation in a fixed cell, 5 runs (24 atoms, 242 k-points, spin-polarised): from 70 s (1 step) to 12 min (3 steps) on 16 vCPUs (Intel Xeon), summing to 22 min."]}}